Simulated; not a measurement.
{"formula": "Li2BrCl", "space_group": "P3m1", "property": "orbital make-up of the electronic states", "method": {"name": "r²SCAN, with Löwdin's projections of the states", "program": "our DFT code", "known_error": "In our tests on 61 crystals, our DFT code and VASP agreed within 0.05 eV on a centre and 1 point on a share nine times in ten, but another choice of orbitals often changes a share by 10 to 60% of itself, and typically moves a centre by 0.1 eV, or by 0.3 for an early metal's d and 0.7 for a metal's p."}, "notes": ["Our DFT code projects the states on free atoms' orbitals, made orthogonal by Löwdin's method, and our own script averages over energy, so counts and shares are approximate.", "A shell's centre is the mean energy of the middle 80% of its filled states, over all its element's atoms, and its marks are the means around their 10% and 90% points. Its count includes its share of the bonds, so a formally empty shell has one too.", "Energies are from the valence-band top, and states are counted down to −17 eV. A shell may have gaps between its marks, so its centre is a mean and needn't be a level. Weight in a distant band can pull a mark far out, and the centre too.", "The shares of the highest filled and the lowest empty state are means over any states that are degenerate with them. Those within 0.3 eV can differ, since a flatter band nearby can outweigh that state.", "These states are calculated without spin–orbit coupling, which would split Br 4p.", "The remaining notes are on the crystal's structure and ground state.", "The gap of a halide in r²SCAN is typically 25 to 35% too narrow, by our tests."], "caution": "Some of these results are doubtful; see the notes after them.", "values": {"filled_shells": {"Br 4p": {"electrons_per_atom": 5.7, "centre_eV": -0.88, "lower_mark_eV": -1.9, "upper_mark_eV": -0.3}, "Cl 3p": {"electrons_per_atom": 5.8, "centre_eV": -1.62, "lower_mark_eV": -2.2, "upper_mark_eV": -0.9}}, "shares_within_0.3_eV_of_the_valence_band_top_percent": {"Br 4p": 96, "Cl 3p": 3, "the rest": 1}, "shares_within_0.3_eV_of_the_conduction_band_bottom_percent": {"Br 4p": 1, "Cl 3p": 1, "the rest": 98}, "shares_of_the_highest_filled_state_percent": {"Br 4p": 97, "Cl 3p": 3, "the rest": 1}, "shares_of_the_lowest_empty_state_percent": {"the rest": 100}}, "structure": {"cell": {"a": 4.028, "c": 6.461}, "sites": [["Li", "1a", 0, 0, 0], ["Li", "1b", "1/3", "2/3", 0.4668], ["Br", "1a", 0, 0, 0.6047], ["Cl", "1b", "1/3", "2/3", 0.1019]], "relaxed_in": "r²SCAN", "starting_structure": "a calculated one, made by putting other elements into a structure from the Materials Project or the Crystallography Open Database and relaxing it with the learned potential PET-OMat"}, "ground_state": {"method": "r²SCAN", "program": "our DFT code", "energy_above_hull_meV_per_atom": 8, "magnetic_order": "none"}, "notes_on_the_results": {"notes": ["The rest of the states lies in shells that aren't named, such as most elements' outer s, or in no orbital, as between the atoms. At the conduction-band bottom it is so large that the named shells are a poor description. Most metals' empty p shells aren't projected on, so their neighbours' counts and shares take in part of that weight."]}, "run_times": {"this_property": ["Our DFT code, r²SCAN single point with density of states (4 atoms, 196 k-points, 2,304-point k-mesh for the density of states): 16 s on 4 vCPUs (Intel Xeon)."]}}